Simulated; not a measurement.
{"formula": "Pb2Ti3O8", "space_group": "C2/m", "property": "point defect", "of": {"defect": "Bi on Pb's site"}, "method": {"name": "r²SCAN+rVV10 supercell at one k-point, searched from several starting structures in PBEsol, corrected for its size, and set against HSE06's band edges", "program": "VASP 6.6.1, with our DFT code for the band edges and the permittivity, and pydefect 0.10.1 for the correction", "known_error": "Twenty donors' levels were 0.15 eV from measured ones on average, but the seven deeper than 0.1 eV were 0.4 off and the worst 1.4; formation energies were 0.5 eV off for Schottky and Frenkel pairs, nearly all in halides, and a like calculation of neutral oxygen vacancies was 0.8 eV off."}, "notes": ["Charges from +1 to −1 were calculated, in a supercell of 65 atoms whose images lie 9.7 Å apart. There, at one mean-value k-point, away from Γ, VASP relaxed eleven defect structures with PBEsol, and then, with r²SCAN+rVV10, the best at each charge that the defect held. A relaxation stops, often at its first step in the second functional, once it is predicted to gain under 4 meV more in the first or 8 meV in the second, and that gain is counted. One that runs out of steps may have up to 50 meV left. The size correction (after Kumagai and Oba) uses a static permittivity of 27 to 83 by axis.", "The remaining notes are on the crystal's structure and ground state.", "The gap in r²SCAN+rVV10 is typically 20 to 30% too narrow, by our tests."], "caution": "Some of these results are doubtful; see the notes after them.", "values": {"host_band_gap_eV": 2.81, "stable_charges": [1, 0, -1], "further_charges_may_be_stable": true, "transition_levels": [{"charges": "+1/0", "above_valence_band_eV": null, "below_conduction_band_eV": null}, {"charges": "0/-1", "above_valence_band_eV": null, "below_conduction_band_eV": null}], "formation_energy_with_fermi_level_at_valence_band_top_eV": {"+1": -1.57, "0": null, "-1": 3.46}, "formation_energy_with_fermi_level_in_mid_gap_eV": -0.16, "growth_for_these_energies": {"favours_the_defect": "most", "chemical_potentials_from_elements_at_0_K_eV": {"Bi": 0.0, "Pb": -0.46}, "in_equilibrium_with": ["the phases into which the crystal would decompose, in its place", "elemental Bi", "solid PbTiO₃ from the Materials Project", "solid PbTi₃O₇ from the Materials Project", "solid Bi₄Ti₃O₁₂ from the Materials Project"]}, "unpaired_electrons": {"+1": 0, "0": 1, "-1": 0}}, "structure": {"cell": {"a": 12.214, "b": 5.999, "c": 5.133, "beta": 109.71}, "sites": [["Pb", "4i", 0.2933, 0, 0.8368], ["Ti", "2a", 0, 0, 0], ["Ti", "4h", 0, 0.2591, 0.5], ["O", "4i", 0.0874, 0, 0.3974], ["O", "4i", 0.4022, 0, 0.5365], ["O", "8j", 0.0905, 0.2273, 0.8908]], "relaxed_in": "r²SCAN+rVV10", "starting_structure": "a calculated one, made by putting other elements into a structure from the Materials Project or the Crystallography Open Database and relaxing it with the learned potential PET-OMat"}, "ground_state": {"method": "r²SCAN+rVV10", "program": "our DFT code", "energy_above_hull_meV_per_atom": 39, "magnetic_order": "none"}, "notes_on_the_results": {"notes": ["Aligned by the mean electrostatic potential, HSE06's valence-band top lies 0.37 eV below r²SCAN+rVV10's, and its conduction-band bottom 0.57 eV above r²SCAN+rVV10's, whose gap is 1.87 eV with the supercell's settings. These values leave out spin–orbit coupling, which narrows the ground state's gap by 0.06 eV. Unless it is said below, a deep level stays put while those edges move, so its depth changes by that edge's shift.", "The charges' crossing (+1/−1) lies 2.51 eV above the valence-band top.", "At a charge of +1, it has 4 O at 2.16 to 2.75 Å, where Pb had 4 O at 2.30 to 2.75 Å. At a charge of −1, it has 4 O at 2.26 to 2.66 Å, where Pb had 4 O at 2.30 to 2.75 Å (of which 1 O is now 2.97 Å away), and lies 0.7 Å off the site. At a charge of 0 the defect has the localised electron. It is shared by two Ti, which close from 2.93 to 2.79 Å and hold 44% and 35% of its orbital.", "These energies put the crystal 39 meV per atom above its competing phases of other formulas, so it is taken as level with them, which narrows the chemical potentials' range or fixes them.", "The following capture's numbers are only for information, and aren't settled, since the energy of one of its two charges isn't. At a charge of 0 the defect can capture a hole from the valence-band top, which frees 2.38 eV. The atoms then move, by 1.9 amu^½ Å in mass-weighted distance, and give 0.69 eV to phonons, so the emission peaks at 1.69 eV. Of that relaxation, 0.29 eV is the correction for the cell's size, mostly for the ions' polarisation beyond it. The motion and its forces are only those within the cell. By the forces that set off that motion, the phonons' mean energy is 67 meV, and so the Huang–Rhys factor is 10. That makes the band 0.51 eV wide at half its height in the cold, and 0.55 eV at 300 K. The two states' parabolas cross 1.0 eV up, which is the classical barrier to capture without light. Any error in HSE06's gap passes into these energies.", "Spin–orbit coupling is left out, and could move a level in the 6p shell of Bi by half an eV or more, though hardly one in its 6s shell. At a charge of −1 the extra electrons spread widely from each of the search's usual starting structures that settled in PBEsol, whose conduction band lies too low. So four distorted starting structures were relaxed again at a k-point where that band lies 0.18 eV higher. The lowest structure that kept those electrons localised was relaxed in r²SCAN+rVV10 at the usual k-point, and kept them there too.", "An electron traps itself beside it by 0.43 eV, and in the perfect crystal by 0.34 eV, so the defect hardly binds it, and the energy and levels at a charge of 0 aren't counted.", "These numbers aren't settled, and are only for information. With the Fermi level at the valence-band top, the formation energy came out at 0.82 eV at a charge of 0. A localised carrier's energy is from an orbital of the distorted cell without it, and moves with its band edge from r²SCAN to HSE06. Counted from the valence-band top, the runs put the level (+1/0) at 2.38 eV and the level (0/−1) at 2.64 eV.", "O₂ is taken as no richer than at 1000 K and 1 bar, and all else is at 0 K. With the Fermi level less than 1.57 eV above the valence-band top its energy is below zero, so it would form until it had pushed the Fermi level back.", "No charge more positive than +1 was calculated, so this Bi was never pentavalent, and a level may be missing low in the gap. Only the nearest neighbours are listed, so longer bonds may be left out. In such a compound of Pb and Ti, HSE06's gap may be too wide as well as too narrow, and the levels' depths err with it. The edges' error also passes into the formation energies of charged states, and of those with a shallow or localised carrier."]}, "run_times": {"this_property": ["Our DFT code, r²SCAN single point, 2 runs (13 atoms): 8 s (60 k-points) and 14 s (240 k-points) on 4 vCPUs (Intel Xeon 6975P-C).", "Our DFT code, r²SCAN single point with band energies, 3 runs (13 atoms): from 10 s (60 k-points, bands at 10 k-points) to 32 s (60 k-points, bands at 116 k-points) on 4 vCPUs, summing to 56 s.", "Our DFT code, HSE06 single point (13 atoms, 60 k-points): 39 s on 16 vCPUs (AMD EPYC).", "Our DFT code, r²SCAN DFPT Γ-point phonons, permittivity and Born charges with their ground state (13 atoms, 84 k-points, further k-points of its own for the field's response): 1.9 min on 4 vCPUs (Intel Xeon Platinum 8488C).", "pydefect, finite-size charge corrections, 19 runs: 2 to 3 s each on 4 vCPUs (AMD EPYC), summing to 42 s.", "Its runs, timed or not, include those on the perfect crystal, and any on an element, but not those behind its hull of competing phases."]}}